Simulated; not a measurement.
{"formula": "Ti6SiN4", "space_group": "Cmcm", "property": "surface energy and work function", "of": {"face": "(0 0 1)", "terminations": ["TiSi, with Ti at 1.57 Å beneath it as cut", "Ti, with N at 0.45 Å beneath it as cut"]}, "method": {"name": "r²SCAN on a slab", "program": "dft", "known_error": "In our r²SCAN tests, work functions were 0.2 eV too low on average and up to 0.7 (37 faces of 16 crystals), and five elements' mean surface energies within 21% of measurement; compounds' are untested."}, "notes": ["The surface stress is rough: in our test on one face of a metal, it went from 0.8 to 1.9 N/m with the mesh and the thickness.", "The cut breaks 32.2 Ti–Ti (2.86 to 3.17 Å), 19.3 Ti–Si (2.54 to 2.87 Å) and 6.4 Ti–N (2.09 Å) bonds per nm², for the two new faces together.", "The slab's two sides differ, so its energy and stress are their means, and any pair of numbers is in the order of the terminations.", "The slab is bare and stoichiometric. A learned potential (PET-OMat) chose its cut and starting positions, from which r²SCAN relaxed it, with its middle held. A reconstruction may have been missed, and no other thickness was tried."], "structure": {"cell": {"a": 3.082, "b": 10.076, "c": 15.72}, "sites": [["Ti", "4a", 0, 0, 0], ["Ti", "4c", 0, 0.1411, 0.25], ["Ti", "8f", 0, 0.2768, 0.5818], ["Ti", "8f", 0, 0.4596, 0.1499], ["Si", "4c", 0, 0.8338, 0.25], ["N", "8f", 0, 0.0893, 0.1212], ["N", "8f", 0, 0.3616, 0.0384]], "relaxed_in": "r²SCAN", "starting_structure": "a calculated one from the Alexandria database", "slab": {"atoms": 22, "thickness_A": 15.7, "surface_cell": {"a": 3.08, "b": 5.27, "gamma": 73.0}}}, "values": {"mean_surface_energy_J_per_m2": 2.23, "work_function_eV": [4.0, 3.43], "mean_tensile_surface_stress_averaged_over_directions_N_per_m": 3.1, "outer_atoms_move_out_from_slab_middle_A": [{"Ti": -0.15, "Si": 0.17}, {"Ti": -0.05}]}, "ground_state": {"method": "r²SCAN", "program": "dft", "energy_above_hull_meV_per_atom": 35, "magnetic_order": "none"}, "run_times": {"this_property": ["The learned potential PET-OMat, first guess at the structure, which DFT may not use (22 atoms): 10 s on 4 vCPUs (Intel Xeon).", "The learned potential PET-OMat, screening and relaxations of candidate slabs, 4 runs: from 36 s (at most 112 atoms, 1 face) to 3.1 min (at most 112 atoms, 13 faces) on 16 vCPUs, summing to 5.2 min.", "r²SCAN relaxation in a fixed cell, 3 runs (cell with vacuum, 6 steps): from 47 s (22 atoms, 84 k-points) to 2.6 min (110 atoms, 18 k-points) on 16 vCPUs, summing to 4.3 min.", "r²SCAN single point, 5 runs: from 40 s (22 atoms, 990 k-points) to 1.9 min (110 atoms, 32 k-points, cell with vacuum) on 16 vCPUs (AMD EPYC), summing to 5.9 min.", "r²SCAN single point (22 atoms, 928 k-points): 10 min on 4 vCPUs (AMD EPYC 7R43).", "Together these used 4.8 vCPU-hours.", "These runs were for 3 cuts of its faces together."]}}